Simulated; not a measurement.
{"formula": "SrBi2B4O10", "space_group": "P-1", "property": "large polarons", "method": {"name": "r²SCAN, by Fröhlich's model and Feynman's solution of it, from the band masses, the Born charges and the vibrations at Γ", "program": "dft", "known_error": "In our tests on six simple semiconductors and halides, the electrons' coupling lay within 20% of the value that follows from measurements in five (listed by Devreese, arXiv:cond-mat/0004497) and was half of it in CuCl (whose measured phonon we took from memory), and holes, edges of d or f bands and compounds of Pb, Bi or Po weren't tested."}, "notes": ["Spin–orbit coupling is left out. Where an edge is made of the levels of Bi, other than s levels, it can change that carrier's mass severalfold, and the other values change with the mass.", "Masses are in electron masses, at the polar phonons' energy from each band edge, and α is the Fröhlich coupling. The model leaves out short-range forces, which can trap a carrier whatever its α.", "Here k is in the reciprocal vectors of the cell that is given.", "The remaining notes are on the crystal's structure and ground state.", "With spin–orbit coupling a gap in r²SCAN is usually too narrow, so it needn't be nearer the real one than the gap without."], "caution": "Some of these results are doubtful; see the notes after them.", "structure": {"cell": {"a": 6.814, "b": 6.896, "c": 9.823, "alpha": 96.16, "beta": 109.12, "gamma": 101.61}, "sites": [["Sr", "2i", 0.0344, 0.3488, 0.166], ["Bi", "2i", 0.2653, 0.8613, 0.3361], ["Bi", "2i", 0.3017, 0.4775, 0.5978], ["B", "2i", 0.1542, 0.8921, 0.6326], ["B", "2i", 0.2005, 0.1998, 0.8248], ["B", "2i", 0.3975, 0.7042, 0.073], ["B", "2i", 0.4136, 0.2498, 0.0956], ["O", "2i", 0.0595, 0.317, 0.7493], ["O", "2i", 0.0824, 0.6842, 0.6056], ["O", "2i", 0.1149, 0.985, 0.7516], ["O", "2i", 0.211, 0.6681, 0.0947], ["O", "2i", 0.2202, 0.2085, 0.982], ["O", "2i", 0.2513, 0.9941, 0.5517], ["O", "2i", 0.3553, 0.6073, 0.4142], ["O", "2i", 0.3964, 0.7269, 0.933], ["O", "2i", 0.4125, 0.2799, 0.8176], ["O", "2i", 0.4226, 0.2774, 0.2363]], "relaxed_in": "r²SCAN", "starting_structure": "a calculated one from the Materials Project"}, "values": {"electron_frohlich_coupling": null, "electron_polaron_binding_meV": null, "electron_polaron_mass_m_e": null, "hole_frohlich_coupling": null, "hole_polaron_binding_meV": null, "hole_polaron_mass_m_e": null, "mean_longitudinal_polar_phonon_meV": 52}, "ground_state": {"method": "r²SCAN", "program": "dft", "energy_above_hull_meV_per_atom": 0, "magnetic_order": "none"}, "notes_on_the_results": {"notes": ["ε∞ is 3.59 and ε₀ is 12.8, and 1/ε∞ − 1/ε₀, as a mean over directions, is 0.198. The longitudinal polar modes that screen most lie between 21 and 171 meV. One mean stands for them only roughly.", "Electrons, at a point near k = (0.3, 0.31, −0.06): the conductivity mass is 2.6, and α uses ⟨√m⟩² = 2.7. Summed over the polar modes, α is 5.67, and with a mean phonon of 52 meV the length √(ħ/2mω) is 5.2 Å. The polaron is bound by 327 meV, and its mass is 17. The polaron's binding and mass are unsure, since so strongly coupled a carrier may well trap itself and hop, which a large polaron's model doesn't describe. None of these numbers for the electrons counts as a value, since in r²SCAN another valley at a point near k = (−0.13, 0.3, 0.2), or a flat stretch of the band, lies within 0.05 eV of their edge, and the model leaves that out.", "Holes, at Γ: the conductivity mass is 2.5, and α uses ⟨√m⟩² = 3.7. Summed over the polar modes, α is 6.64, and with a mean phonon of 52 meV the length √(ħ/2mω) is 4.4 Å. The polaron is bound by 394 meV, and its mass is 71. With the band's anisotropy, the coupling is taken to add to the polaron's mass as α = 7.84 would in a round band. By direction and band, the masses run from about 1.5 to 18 or more, so one mass stands for them only roughly. The polaron's binding and mass are unsure, since so strongly coupled a carrier may well trap itself and hop, which a large polaron's model doesn't describe. None of these numbers for the holes counts as a value, since in r²SCAN another valley at a point near k = (0.33, 0.32, −0.12), or a flat stretch of the band, lies within 0.05 eV of their edge, and the model leaves that out.", "The remaining notes are on the crystal's structure and ground state.", "Without spin–orbit coupling, a wide gap in r²SCAN of an oxide of Bi is typically within about 10% of the measured edge of absorption."]}, "run_times": {"this_property": ["r²SCAN DFPT Γ-point phonons, permittivity and Born charges with their ground state (34 atoms, 24 k-points, further k-points of its own for the field's response): 2.0 min on 16 vCPUs (AMD EPYC).", "r²SCAN single point with band energies, 6 runs (34 atoms, 24 k-points): from 8 s (bands at 1 k-point) to 44 s (bands at 393 k-points) on 16 vCPUs (AMD EPYC), summing to 1.9 min.", "Together these used 62 vCPU-minutes."]}}